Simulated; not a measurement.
{"formula": "Hf3TiN4", "space_group": "Pm-3m", "property": "relaxed structure and formation energy", "method": {"name": "r²SCAN", "program": "dft", "known_error": "On compounds other than oxides and halides in our tests, it missed measured formation enthalpies by 0.06 eV per atom and volumes by 1.6% on average. Its competing phases and elements may have used one too. Put on one zero, their energies agreed within 0.13 meV per atom in nine of ten, but about one magnetic run in fifty ended in another state."}, "notes": ["A learned potential took the relaxation's first steps, and DFT finished it. No distortion of lower symmetry was looked for, except any that an order of spins or orbitals brings, so the crystal may be unstable against one.", "The values with spin–orbit coupling rest on a further run, with no atom moved and the spins started along c. All the others leave it out.", "The hull is built from a list of measured and predicted phases of these elements, in the same method. Most of those were relaxed by a learned potential and then loosely by DFT, which in a few left the potential's cell as it was.", "In our tests the cohesive energies of 22 transition metals missed by 0.4 eV per atom on average, and a compound carries its elements' errors in proportion.", "The states at the Fermi level are averaged over about 0.1 eV.", "A label such as N1 counts that element's sites, in the structure's order.", "The formation energy is relative to hcp Hf, ω-Ti (lower in r²SCAN than its usual form) and N₂ molecules."], "caution": "Some of these results are doubtful; see the notes after them.", "structure": {"cell": {"a": 4.469}, "sites": [["Hf", "3c", 0, 0.5, 0.5], ["Ti", "1a", 0, 0, 0], ["N", "1b", 0.5, 0.5, 0.5], ["N", "3d", 0.5, 0, 0]], "relaxed_in": "r²SCAN", "before_relaxation": {"source": "an ordered model of a disordered alloy, made by putting other elements into a structure from the Materials Project or the Crystallography Open Database and relaxing it with the learned potential PET-OMat", "space_group": "Pm-3m", "cell": {"a": 4.479}, "sites": [["Hf", "3c", 0, 0.5, 0.5], ["Ti", "1a", 0, 0, 0], ["N", "1b", 0.5, 0.5, 0.5], ["N", "3d", 0.5, 0, 0]]}}, "values": {"formation_energy_eV_per_atom": -1.882, "energy_above_hull_meV_per_atom": 42, "cohesive_energy_eV_per_atom": 7.25, "band_gap_eV": 0.0, "states_at_fermi_level_per_eV_per_atom": 0.35, "unenhanced_sommerfeld_coefficient_mJ_per_K2_per_mol_of_atoms": 0.82, "density_g_per_cm3": 11.89, "volume_Å3_per_atom": 11.16, "magnetic_order": "antiferromagnetic", "kind_of_order_is_decided_in_this_method": true, "net_moment_μB_per_formula_unit": 0.0, "formation_energy_with_spin_orbit_eV_per_atom": -1.878, "band_gap_with_spin_orbit_eV": 0.0, "states_at_fermi_level_with_spin_orbit_per_eV_per_atom": 0.35, "dimensions_of_bonding": 3, "is_polar": false, "nearest_neighbours_Å": {"Hf–N": 2.23, "Ti–N": 2.23}, "neighbours": {"Hf": "6 N at 2.23 Å, 8 Hf at 3.16 Å and 4 Ti at 3.16 Å [HfN₆ octahedron]", "Ti": "6 N at 2.23 Å and 12 Hf at 3.16 Å [TiN₆ octahedron]", "N1": "6 Hf at 2.23 Å", "N2": "4 Hf at 2.23 Å and 2 Ti at 2.23 Å"}, "lowest_mixture_of_other_formulas": [{"formula": "HfN", "space_group": "P6_3/mmc", "share_of_atoms": 0.75, "formation_energy_eV_per_atom": -1.918, "structure_is_from": "OQMD"}, {"formula": "TiN", "space_group": "Fm-3m", "share_of_atoms": 0.25, "formation_energy_eV_per_atom": -1.943, "structure_is_from": "the Materials Project"}], "energy_above_that_mixture_meV_per_atom": 42}, "notes_on_the_results": {"notes": ["The HfN in the mixture lies 39 meV per atom below a measured form, which is in space group Fm-3m (COD 1539063).", "Another structure of this formula, one from Alexandria in space group R-3m, lies 2 meV per atom above the crystal, which counts as a tie, and has nearly the same volume.", "Only some starts reach its moments, and DFT often gives such a metal moments that the real one lacks, so this one's may not be real.", "Relaxing the crystal in its magnetic order failed or led to another order, so its structure is not its own minimum."]}, "run_times": {"relaxation_and_ground_state": ["The learned potential PET-MAD, first guess at the structure, which DFT may not use (8 atoms): 11 s on 4 vCPUs (AMD EPYC).", "r²SCAN single point, 11 runs: from 4 s (8 atoms, 500 k-points, light settings) to 25 s (16 atoms, 72 k-points, spin-polarised, light settings) on 4 vCPUs (AMD EPYC), summing to 2.0 min.", "r²SCAN relaxation, 2 runs (8 atoms, 500 k-points, spin-polarised): 18 s (6 steps) and 24 s (4 steps) on 4 vCPUs (AMD EPYC).", "r²SCAN relaxation, 4 runs (16 atoms, 216 k-points, spin-polarised): from 20 s (4 steps) to 30 s (5 steps) on 16 vCPUs (AMD EPYC), summing to 98 s.", "r²SCAN relaxation, 2 runs (16 atoms, 216 k-points, spin-polarised, 4 steps): 2.2 to 3.6 min each on 16 vCPUs (AMD EPYC).", "r²SCAN single point, 3 runs: from 15 s (8 atoms, 11×11×11 k-mesh) to 3.9 min (16 atoms, 504 k-points, spin-polarised) on 16 vCPUs (AMD EPYC), summing to 5.7 min.", "r²SCAN single point, 2 runs (16 atoms, 72 k-points, spin-polarised, light settings): 24 to 36 s each on 4 vCPUs (AMD EPYC).", "r²SCAN single point with band energies (16 atoms, 504 k-points, bands at 138 k-points, spin-polarised): 20 s on 16 vCPUs (AMD EPYC).", "r²SCAN single point with density of states (16 atoms, 175 k-points, 1,400-point k-mesh for the density of states, spin-polarised): 25 s on 16 vCPUs (AMD EPYC).", "r²SCAN+SOC single point with density of states (16 atoms, 175 k-points, 1,400-point k-mesh for the density of states): 5.6 min on 16 vCPUs (AMD EPYC).", "Together these used 5.5 vCPU-hours."]}}